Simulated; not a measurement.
{"formula": "Cs3Pb2PaO6", "space_group": "P-3m1", "property": "relaxed structure and formation energy", "method": {"name": "r²SCAN", "program": "dft", "known_error": "On compounds of Pa to Cm in our tests, with or without rVV10, it missed over 50 measured formation enthalpies by 0.07 to 0.08 eV per atom and 147 volumes by 2.2% on average. Its competing phases and elements may have used any of our builds. Put on one zero, their energies agreed within 0.13 meV per atom in nine of ten, but about one magnetic run in fifty ended in another state."}, "notes": ["A learned potential took the relaxation's first steps, and DFT finished it. No distortion of lower symmetry was looked for, except any that an order of spins or orbitals brings, so the crystal may be unstable against one.", "The values with spin–orbit coupling rest on a further run, with no atom moved. All the others leave it out. With Pa to Cm we haven't tested the coupling's effect on the formation energy against measurement, and it can differ much between functionals and between programs.", "The hull is built from a list of measured and predicted phases of these elements, in the same method. Most of those were relaxed by a learned potential and then loosely by DFT, which in a few left the potential's cell as it was.", "In our tests the cohesive energies of Th to Cm missed by up to 1 eV per atom.", "Without spin–orbit coupling, which lowers free atoms of Tl, Pb, Bi and Po, the cohesive energy is too high.", "A label such as Cs1 counts that element's sites, in the structure's order.", "The formation energy is relative to bcc Cs, fcc Pb, tetragonal Pa and O₂ molecules.", "Our list of phases has no other structure of this formula, so none was compared.", "Few compounds of Pa have been made, so a missing competing phase is likelier than usual.", "Protactinium has no stable isotope, so this crystal is radioactive.", "Where empty 5f levels set the gap, that in r²SCAN can be far narrower than a hybrid functional's, and we haven't tested it against measurement.", "With spin–orbit coupling a gap in r²SCAN is usually too narrow, so it needn't be nearer the real one than the gap without."], "values": {"formation_energy_eV_per_atom": -2.216, "energy_above_hull_meV_per_atom": 0, "cohesive_energy_eV_per_atom": 4.81, "band_gap_eV": 3.04, "gap_is_direct": true, "least_direct_gap_eV": 3.04, "density_g_per_cm3": 6.82, "volume_Å3_per_atom": 23.12, "magnetic_order": "none", "formation_energy_with_spin_orbit_eV_per_atom": -2.193, "band_gap_with_spin_orbit_eV": 2.92, "least_direct_gap_with_spin_orbit_eV": 2.92, "dimensions_of_bonding": 3, "is_polar": false, "nearest_neighbours_Å": {"Pa–O": 2.19, "Pb–O": 2.19, "Cs–O": 3.17}, "neighbours": {"Cs1": "6 O at 3.23 Å", "Cs2": "9 O (3 at 3.17 and 6 at 3.19 Å)", "Pb": "3 O at 2.19 Å [PbO₃ trigonal pyramid]", "Pa": "6 O at 2.19 Å [PaO₆ octahedron]", "O": "1 Pb at 2.19 Å, 1 Pa at 2.19 Å and 4 Cs (1 at 3.17, 2 at 3.19 and 1 at 3.23 Å)"}, "shortest_distances_of_other_pairs_Å": {"Cs–Pb": 3.65, "Cs–Pa": 3.9}, "lowest_mixture_of_other_formulas": [{"formula": "Cs2Pb2O3", "space_group": "I2_13", "share_of_atoms": 0.583, "formation_energy_eV_per_atom": -1.392, "structure_is_from": "the Materials Project"}, {"formula": "CsPaO3", "space_group": "Fd-3m", "share_of_atoms": 0.417, "formation_energy_eV_per_atom": -3.303, "structure_is_from": "our own calculations"}], "energy_above_that_mixture_meV_per_atom": -27}, "structure": {"cell": {"a": 6.372, "c": 7.892}, "sites": [["Cs", "1a", 0, 0, 0], ["Cs", "2d", "1/3", "2/3", 0.3365], ["Pb", "2d", "1/3", "2/3", 0.7992], ["Pa", "1b", 0, 0, 0.5], ["O", "6i", 0.1622, 0.8378, 0.6598]], "relaxed_in": "r²SCAN", "before_relaxation": {"source": "a calculated one from the Alexandria database", "space_group": "P-3m1", "cell": {"a": 6.46, "c": 7.974}, "sites": [["Cs", "1a", 0, 0, 0], ["Cs", "2d", "1/3", "2/3", 0.3368], ["Pb", "2d", "1/3", "2/3", 0.7961], ["Pa", "1b", 0, 0, 0.5], ["O", "6i", 0.1608, 0.8392, 0.6592]]}}, "notes_on_the_results": {"notes": ["Through its 3 O, Pb shares corners with 3 Pa. Through its 6 O, Pa shares corners with 6 Pb. That count leaves out Cs.", "The relaxed crystal is itself among the listed phases, one from Alexandria.", "No moments survive from a start with parallel spins.", "The band gap is direct, at L."]}, "run_times": {"relaxation_and_ground_state": ["The learned potential PET-MAD, first guess at the structure, which DFT may not use (12 atoms): 12 s on 4 vCPUs (AMD EPYC).", "r²SCAN single point, 3 runs (12 atoms): from 7 s (18 k-points) to 14 s (144 k-points) on 4 vCPUs (Intel Xeon), summing to 32 s.", "r²SCAN relaxation (12 atoms, 36 k-points, 5 steps): 14 s on 4 vCPUs (Intel Xeon).", "r²SCAN single point with band energies, 4 runs (12 atoms, 36 k-points): from 9 s (bands at 30 k-points) to 19 s (bands at 48 k-points) on 4 vCPUs, summing to 53 s.", "r²SCAN+SOC single point with band energies, 2 runs (12 atoms, 18 k-points): 7 s (bands at 11 k-points) and 16 s (with a search for the band edges over many further k-points) on 16 vCPUs (AMD EPYC).", "Together these used 14 vCPU-minutes."]}}